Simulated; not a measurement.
{"formula": "Rb3Sc3US8", "space_group": "R-3m", "property": "refractive index and optical absorption", "method": {"name": "r²SCAN+rVV10 by independent particles, moved to HSE06's gap, without excitons, local fields, phonons or spin–orbit coupling", "program": "dft", "known_error": "We have no test on magnets, and in our tests on 54 other crystals with direct gaps over 1.2 eV, it missed the refractive index measured below the gap by 3% on average."}, "notes": ["Spin–orbit coupling, which is left out, splits a partly filled f shell, and may change the gap and this spectrum markedly.", "The onsets share the error of HSE06's gap. We have no test on such magnets, and in our tests on four magnetic dioxides of actinides HSE06 missed the measured gap by 0.3 eV on average.", "The remaining notes are on the crystal's structure and ground state.", "A partly filled 5f shell has several states in r²SCAN, and a calculation can end in one that is up to 0.1 eV per atom above the lowest, with another gap and another ranking of the magnetic orders.", "The ground state's moments on uranium are the spins alone, without the orbital moments that spin–orbit coupling brings. The real moments on uranium, and their order, may be quite different, or they may vanish.", "r²SCAN puts the filled 5f levels of uranium too high and the empty ones too low, so the real gap may be much wider than r²SCAN's.", "r²SCAN+rVV10 can choose the wrong magnetic order, or give one to a crystal that really has none."], "caution": "Some of these results are doubtful; see the notes after them.", "structure": {"cell": {"a": 7.686, "c": 22.988}, "sites": [["Rb", "9d", 0.5, 0, 0.5], ["Sc", "9e", 0.5, 0, 0], ["U", "3a", 0, 0, 0], ["S", "6c", 0, 0, 0.2726], ["S", "18h", 0.161, 0.839, 0.6046]], "relaxed_in": "r²SCAN+rVV10", "starting_structure": "a calculated one from the Alexandria database"}, "values": {"refractive_index_at_long_wavelengths": 2.18, "electronic_permittivity": 4.76, "refractive_index_at_589_nm": 2.31, "refractive_index_at_589_nm_by_polarisation": {"across c": 2.39, "along c": 2.13}, "birefringence_at_long_wavelengths": 0.185, "birefringence_at_589_nm": 0.289, "abbe_number": null, "onset_of_direct_absorption_at_1_per_μm_eV": 2.4, "onset_above_band_gap_eV": 0.02, "onset_of_direct_absorption_at_10_per_μm_eV": 4.27, "direct_absorption_at_589_nm_per_μm": 0, "efficiency_of_an_ideal_solar_cell_0.5_μm_thick_by_direct_absorption_percent": 13.0}, "ground_state": {"method": "r²SCAN+rVV10", "program": "dft", "energy_above_hull_meV_per_atom": 4, "magnetic_order": "antiferromagnetic"}, "notes_on_the_results": {"notes": ["Every transition is moved up by 1.49 eV, which makes the least direct gap 2.38 eV, as in HSE06. That is also its band gap.", "The transition across r²SCAN+rVV10's least direct gap is forbidden or nearly so: its Kane energy 2|p|²/m is under 0.01 eV. No transition at that point up to 3.0 eV higher has a mean Kane energy of 1 eV.", "Some polarisation reaches 1 per μm at 2.38 eV, and at 2.72 eV all of them do, a spread of 0.34 eV. By axis, it is first reached at 2.39 eV across c and 2.71 eV along c. In between, the strongest absorption falls back to 0.95 per μm, at 2.55 eV.", "Up to 9 eV, the mean ε₂, smoothed by 0.1 eV, has peaks of 0.70 at 2.8 eV, 6.9 at 4.9 eV, 6.0 at 6.6 eV and 5.7 at 7.9 eV.", "The mean index rises by 0.0363 from 656 to 486 nm, for an Abbe number of 36.0, which doesn't count, since the crystal absorbs at or near those wavelengths.", "Sunlight (AM1.5G) offers 7.7 mA/cm² above the band gap of 2.38 eV, of which a film 500 nm thick on a mirror, with no reflection at its front, absorbs 6.8. With only the radiative loss of a perfect absorber with that gap, a film's efficiency would be 13.0%. That is as uncertain as the absorption near the edge.", "The shift exceeds the gap that it corrects, so the strength of the absorption near the edge is uncertain. Where that absorption is strong, the index is uncertain too, even at long wavelengths. In a magnet one shift for all transitions is crude, and those within an ion's own shell, which colour many such crystals, are missing. Its magnetic order, with its orbitals, has less symmetry than the given structure, and so adds to any difference between polarisations. Domains, or warmth, would average that part out. With uranium, spin–orbit coupling could lower the edge by anything from almost nothing to about 1.2 eV, and no value from this spectrum is corrected for that. If p, d or f levels of uranium form a band edge, spin–orbit coupling mixes them, which can brighten a weak or forbidden transition, though not one that parity forbids, and can shrink the spread between polarisations. r²SCAN+rVV10 misplaces the f levels of uranium, so the transitions from or to them are unreliable.", "The order of its spins splits polarisations that the given structure makes alike, so the spread of the onsets is unsure, and the birefringence may owe something to that order.", "The remaining notes are on the crystal's structure and ground state.", "A distortion to a lower symmetry strains the crystal by up to 0.3%, which is averaged out in the structure that is given."]}, "run_times": {"this_property": ["HSE06 single point with band energies, 2 runs (30 atoms, 12 k-points, bands at 6 k-points, spin-polarised): 39 to 47 min each on 32 vCPUs (Intel Xeon).", "PBEsol+U single point, 2 runs (30 atoms, 4 k-points, spin-polarised): 35 s to 5.1 min each on 4 vCPUs (Intel Xeon).", "PBEsol+U search for the lowest filling of the orbitals (30 atoms, 4 k-points, spin-polarised, light settings): 15 min on 4 vCPUs (Intel Xeon).", "r²SCAN+rVV10 single point with independent-particle optics, with its SCF unconverged, 4 runs (30 atoms, 75 k-points, spin-polarised): from 7.8 min (1 k-point for the optics, 99 empty bands) to 43 min (195 empty bands) on 16 vCPUs, summing to 96 min.", "r²SCAN+rVV10 single point with independent-particle optics, 2 runs (30 atoms, 75 k-points, spin-polarised): 33 min (1 k-point for the optics, 99 empty bands) and 78 min (195 empty bands, k·p interpolation between the k-points) on 32 vCPUs (Intel Xeon).", "Together these used 132 vCPU-hours."]}}